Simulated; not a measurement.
{"formula": "Ca2Pt2ZnAl", "space_group": "Ibam", "property": "optical response and colour of a metal", "method": {"name": "r²SCAN", "program": "dft", "known_error": "In our tests on 21 metals, its reflectance near 633 nm missed the measured one by 4 percentage points in the median, but by 19 to 28 in copper, TiN and AuAl₂, and in an earlier test by 38 in VN."}, "notes": ["The spectrum is that of independent particles, without local fields or spin–orbit coupling. The free electrons' damping isn't calculated, but taken as 0.1 eV. The transitions between bands are smeared by 0.1 eV, and their lifetimes, which would smooth peaks and dips, are left out.", "A reflectance is a flat surface's at normal incidence, and the colour is that of its mirror reflection in daylight. They and ε are means over polarisations. The film is free-standing and has that mean ε, and the sunlight is AM1.5G. The sphere is far smaller than the wavelength, and a value for a range is a mean over photon energy. The dip is the lowest clear local minimum from 390 to 750 nm, and its place is only rough.", "The lowest plasmon is taken as the first energy at which ε₁ rises through zero with an ε₂ under 2, or under 5 if that zero is sharp. The strongest peak of energy loss can lie far higher. Over 8 eV ε₁ often grazes zero, so the plasmon can be many eV wide, and another zero could have counted. Its energy hasn't been tested against measurement."], "values": {"unscreened_plasma_energy_of_free_electrons_eV": 4.48, "least_unscreened_plasma_energy_over_polarisations_eV": 2.22, "polarisation_of_plasmon_and_onset": "along a", "lowest_plasmon_eV": 11.76, "interband_onset_eV": null, "reflectance_percent": {"450 nm": 53, "550 nm": 68, "633 nm": 70, "650 nm": 70}, "permittivity_at_633_nm": {"ε1": -7.3, "ε2": 20}, "dip_in_reflectance": {"wavelength_nm": 400, "reflectance_percent": 40}, "interband_ε2": {"0.5 eV": 44, "0.75 eV": 37, "1 eV": 23, "1.25 eV": 23, "1.5 eV": 24, "2 eV": 19, "3 eV": 6.8, "5 eV": 4.3}, "plasmonic_quality_−ε1/ε2_at_633_nm": 0.36, "colour_CIELAB": {"L*": 86, "a*": -2, "b*": 13, "C*": 13}, "sunlight_absorbed_by_an_opaque_piece_percent": 36, "daylight_through_a_10_nm_film_percent": 31, "width_of_hyperbolic_range_eV": 0.0, "absorption_of_a_small_sphere_in_water_um2_per_um3": {"400 to 700 nm": 27, "700 to 1350 nm": 4.3}, "mean_interband_ε2_from_800_to_2500_nm": 29}, "structure": {"cell": {"a": 5.958, "b": 13.931, "c": 5.998}, "sites": [["Ca", "8j", 0.2424, 0.174, 0], ["Pt", "8j", 0.2371, 0.3979, 0], ["Zn", "4a", 0, 0, 0.25], ["Al", "4b", 0.5, 0, 0.25]], "relaxed_in": "r²SCAN", "starting_structure": "a calculated one from the Alexandria database"}, "ground_state": {"method": "r²SCAN", "program": "dft", "energy_above_hull_meV_per_atom": 29, "magnetic_order": "none"}, "notes_on_the_results": {"notes": ["The free electrons' plasma energy is 4.48 eV (5.3 along a, 2.2 along b and 5.2 along c). The plasmon is given for light polarised along a, where the crystal conducts best. That polarisation's ε₁ first rises through zero at 6.00 eV, but with an ε₂ of 3.5 that is too damped to count as a plasmon. With such a loss a zero counts only if its width is under a fifth of its energy, and this one's width is more than that energy. The lowest zero that is sharp, or has little loss, is the plasmon at 11.76 eV.", "Up to 8 eV, the mean ε₂ of the transitions between bands has local peaks of 8.9 at 3.4 eV and 4.3 at 6.4 eV. For light polarised along a, the ε₂ of the transitions between bands is already over 1 at 0.3 eV, the lowest energy that is looked at, so no onset is given. A clear window, in which it stays under 1 just above the plasmon, is looked for only where the plasmon lies under 5 eV.", "At 633 nm, by axis, ε is −14 + 12i along a, 6.9 + 38i along b and −14 + 11i along c. Depending on the polarisation, it reflects 74% along a, 61% along b and 75% along c, a contrast of 14 points.", "Between 0.5 and 5 eV, a small sphere of it in water absorbs with its most prominent peak at 2.80 eV, where its cross-section for each volume is 46 μm² per μm³ and ε is −3.1 + 4.8i for the polarisation that absorbs most. By 5 eV that cross-section has risen further, to 88. The sphere's plasmon needs ε₁ near −3.5 and a small ε₂.", "From 0.37 eV to 2.02 eV, ε₁ is negative for one polarisation and positive for another, and that is the widest of several such stretches. But to count as hyperbolic it has to be larger in size than ε₂ in both, and no such range is 0.05 eV wide. Within that stretch it comes nearest at 1.72 eV, where ε is −19 + 19i along a, 18 + 19i along b and −20 + 18i along c."]}, "run_times": {"this_property": ["r²SCAN single point with independent-particle optics (12 atoms, 256 k-points, 185 bands, k·p interpolation between the k-points): 5.3 min on 4 vCPUs (Intel Xeon)."]}}